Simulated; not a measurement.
{"material": "amorphous Sn₆₆Al₂₈In₆ oxide", "family": "amorphous oxide semiconductors", "design": {"base": "Sn", "second": "Al", "second_percent": 28, "third": "In", "third_percent": 6, "fourth": null, "fourth_percent": 0}, "nominal_atomic_percent": {"Al": 9.89, "In": 2.12, "O": 64.66, "Sn": 23.32}, "method": "One cell of this glass, which learned potentials quenched from the melt and DFT then relaxed. One cell's values scatter about the glass's. Springs kept the hot anions from pairing. So fast a quench leaves more disorder than a real glass has, and the composition may really crystallise or unmix. VASP then calculated the cells in r²SCAN+rVV10 at one k-point, without spin. A cell counts as relaxed if no force is over 0.15 eV/Å. A learned potential proposes how the ions follow a strain or a field, and directions in which it slides are pinned. That can leave one cell's modulus a fifth too high. The moduli are Voigt's averages, an upper bound. Neighbours are counted within 1.32 times the cation's usual distance to its three nearest anions, and their means are over the cations. The mean bond length averages each kind of bond's median. The formation energy is from the elements' crystals and molecules, whose runs had their own cutoff and k-meshes, with no correction. The electrons' responses are plain r²SCAN's. ε∞ is from our DFT code, by perturbation theory on a 3×3×3 mesh, with the cells as VASP had relaxed them. The ions' part of κ is VASP's, with Born charges from a finite field at one k-point. The spectrum is VASP's, of independent electrons on a 3×3×3 mesh, with the empty bands raised by HSE06's shift. Tauc's line is fitted where α is 30,000 to 200,000 per cm, and no gap is given where it ends well below the cells' lowest transitions. The index is at 633 nm, from our DFT code's ε∞, with that spectrum's dispersion.", "check_against_measurements": {"summary": "Against measurements on dense films and bulk glasses of oxides and oxynitrides, this method's mean error, and its root-mean-square error in a change, were: density 1% low and 5% (45 cases); Young's modulus 18% low and 21% (29 cases); index 1% high and 3% (34 cases); dielectric constant κ 3% low and 37% (76 cases); Tauc gap 13% low and 23% (31 cases, and 1 with no value). Over amorphous materials of all sorts, they were 1% high and 2% for 50 bond lengths, and 1% high and 13% for 53 coordination numbers. No formation energy or thermal conductivity was compared. Those cases had ε∞ from VASP's finite field at one k-point, so the index and κ with our DFT code's ε∞ haven't been compared with measurements.", "properties": {"density": {"bar": "met", "least_change_taken_as_resolved": "12%"}, "Young's modulus": {"bar": "missed, with an error in a change of 21% (23% among films), against a bar of 11% and 64% for predicting no change", "least_change_taken_as_resolved": "26%"}, "refractive index": {"bar": "missed, with an error in a change of 4.1% among films, against a bar of 3.5% and 19% for predicting no change", "least_change_taken_as_resolved": "7%"}, "dielectric constant κ": {"bar": "missed, with an error in a change of 37% (45% among films), against a bar of 15% and 90% for predicting no change", "least_change_taken_as_resolved": "57%"}, "mean bond length": {"bar": "missed, with an error in a change of 2.7% among films, against a bar of 2% and 22% for predicting no change", "least_change_taken_as_resolved": "4%"}, "mean coordination number": {"bar": "missed, with an error in a change of 13% (15% among films), against a bar of 10% and 69% for predicting no change", "least_change_taken_as_resolved": "17%"}}}, "atoms_in_the_cell": {"Al": 10, "In": 2, "O": 64, "Sn": 23}, "density_g_per_cm3": 5.685, "youngs_modulus_gpa": 114.16, "mean_coordination": 5.571, "mean_bond_length_angstrom": 2.013, "formation_energy_ev_per_atom": -2.099, "static_dielectric_constant": 12.384, "refractive_index": 1.993, "tauc_gap_ev": 2.78, "bulk_modulus_gpa": 116.408, "shear_modulus_gpa": 42.707, "electronic_dielectric_constant": 3.818, "hse06_gap_between_levels_at_gamma_ev": 2.467, "failures": [], "structure_from_the_learned_potential": {"cubic_cell_side_angstrom": 10.766, "positions_angstrom": {"Al": [[10.215, 5.045, 1.554], [9.531, 9.27, 9.058], [4.622, 2.679, 8.822], [0.94, 7.378, 10.213], [3.945, 0.854, 0.807], [5.219, 0.289, 4.136], [6.433, 1.594, 6.225], [10.131, 2.113, 3.531], [2.74, 8.834, 1.681], [0.646, 5.221, 7.693]], "In": [[5.893, 8.992, 6.93], [10.653, 10.271, 1.018]], "O": [[8.181, 1.074, 6.139], [10.29, 1.572, 1.6], [5.427, 9.951, 8.7], [6.944, 10.53, 3.537], [4.712, 4.36, 7.619], [2.998, 2.092, 8.339], [10.219, 0.333, 4.238], [7.213, 5.13, 9.083], [8.855, 7.56, 8.614], [1.788, 5.346, 3.928], [10.365, 6.313, 2.94], [5.625, 0.044, 5.868], [10.017, 3.024, 5.196], [9.503, 6.531, 0.644], [7.079, 6.959, 2.502], [1.202, 4.343, 6.171], [7.369, 3.403, 6.321], [3.472, 2.661, 1.412], [3.346, 7.737, 2.94], [1.663, 7.531, 1.06], [2.141, 0.878, 0.463], [5.901, 2.062, 4.534], [2.455, 7.475, 9.294], [10.487, 9.216, 7.439], [6.419, 3.439, 2.142], [4.985, 7.245, 8.716], [4.792, 3.995, 9.999], [5.902, 1.855, 7.901], [8.309, 2.17, 3.379], [0.383, 1.886, 7.648], [9.784, 4.372, 7.943], [1.316, 1.927, 3.395], [3.454, 6.507, 5.846], [3.621, 10.211, 4.066], [5.771, 5.068, 4.976], [3.501, 2.939, 5.39], [8.363, 5.222, 4.35], [3.528, 8.961, 6.902], [5.546, 8.201, 4.976], [8.004, 9.967, 9.391], [0.664, 2.843, 10.289], [5.043, 0.705, 2.249], [7.289, 6.693, 6.483], [9.106, 9.502, 2.081], [2.183, 10.192, 8.814], [4.084, 4.983, 2.936], [10.344, 0.431, 9.862], [1.484, 9.881, 2.309], [1.491, 8.92, 5.073], [0.215, 6.14, 9.219], [4.998, 1.386, 10.23], [8.376, 2.093, 8.814], [7.959, 9.305, 6.545], [3.79, 9.624, 0.481], [10.569, 6.334, 6.242], [3.828, 5.86, 0.542], [2.228, 4.772, 8.385], [9.215, 4.152, 0.276], [7.679, 1.305, 0.395], [10.349, 3.798, 2.85], [10.7, 8.782, 10.284], [8.709, 8.119, 4.49], [1.889, 0.635, 5.975], [1.236, 4.737, 1.18]], "Sn": [[6.524, 5.001, 7.264], [1.416, 1.227, 9.35], [6.762, 0.664, 9.351], [7.123, 3.66, 4.174], [9.279, 2.601, 7.046], [1.584, 0.021, 4.072], [9.444, 2.231, 10.525], [6.884, 6.792, 4.448], [8.95, 7.6, 2.322], [8.471, 10.267, 4.81], [2.475, 6.02, 2.142], [3.563, 4.821, 4.914], [6.932, 1.358, 2.19], [9.168, 7.683, 6.629], [9.032, 5.676, 9.547], [1.623, 9.637, 6.975], [3.494, 8.251, 4.906], [2.017, 2.584, 6.618], [3.852, 8.902, 9.275], [10.606, 4.989, 4.588], [1.436, 2.666, 1.459], [3.769, 5.686, 9.147], [4.786, 4.16, 1.219]]}}, "structure_relaxed_by_dft": {"cubic_cell_side_angstrom": 10.751, "positions_angstrom": {"Al": [[10.196, 5.047, 1.552], [9.527, 9.285, 9.054], [4.616, 2.673, 8.81], [0.951, 7.367, 10.189], [3.936, 0.856, 0.804], [5.202, 0.291, 4.135], [6.421, 1.591, 6.217], [10.118, 2.105, 3.521], [2.75, 8.821, 1.68], [0.636, 5.212, 7.69]], "In": [[5.888, 8.974, 6.933], [10.653, 10.256, 1.019]], "O": [[8.168, 1.073, 6.138], [10.27, 1.565, 1.601], [5.411, 9.952, 8.696], [6.926, 10.509, 3.536], [4.69, 4.358, 7.584], [2.999, 2.079, 8.333], [10.209, 0.329, 4.232], [7.198, 5.115, 9.082], [8.85, 7.551, 8.61], [1.798, 5.315, 3.915], [10.365, 6.314, 2.941], [5.613, 0.041, 5.866], [9.993, 3.021, 5.18], [9.46, 6.521, 0.656], [7.065, 6.964, 2.501], [1.19, 4.335, 6.167], [7.364, 3.402, 6.311], [3.465, 2.671, 1.388], [3.349, 7.721, 2.937], [1.675, 7.523, 1.046], [2.132, 0.879, 0.47], [5.894, 2.062, 4.526], [2.441, 7.471, 9.239], [10.467, 9.215, 7.427], [6.414, 3.43, 2.135], [4.982, 7.237, 8.693], [4.805, 3.993, 9.97], [5.895, 1.865, 7.888], [8.301, 2.158, 3.375], [0.379, 1.889, 7.641], [9.752, 4.375, 7.932], [1.314, 1.918, 3.388], [3.456, 6.487, 5.842], [3.612, 10.196, 4.064], [5.767, 5.054, 4.958], [3.496, 2.916, 5.37], [8.364, 5.217, 4.339], [3.521, 8.943, 6.898], [5.541, 8.185, 4.971], [7.976, 9.947, 9.351], [0.656, 2.841, 10.274], [5.021, 0.709, 2.25], [7.29, 6.675, 6.477], [9.078, 9.502, 2.062], [2.176, 10.18, 8.805], [4.096, 4.97, 2.922], [10.324, 0.419, 9.835], [1.488, 9.856, 2.313], [1.481, 8.901, 5.07], [0.216, 6.12, 9.221], [4.995, 1.394, 10.221], [8.361, 2.093, 8.806], [7.941, 9.29, 6.536], [3.781, 9.615, 0.472], [10.559, 6.328, 6.243], [3.816, 5.854, 0.523], [2.213, 4.74, 8.381], [9.195, 4.145, 0.283], [7.668, 1.288, 0.4], [10.341, 3.792, 2.841], [10.684, 8.76, 10.275], [8.714, 8.112, 4.483], [1.876, 0.638, 5.974], [1.23, 4.74, 1.171]], "Sn": [[6.514, 4.989, 7.262], [1.409, 1.229, 9.339], [6.751, 0.672, 9.342], [7.128, 3.652, 4.166], [9.265, 2.6, 7.037], [1.579, 0.018, 4.072], [9.424, 2.224, 10.515], [6.873, 6.777, 4.445], [8.942, 7.6, 2.332], [8.458, 10.257, 4.807], [2.479, 6.008, 2.135], [3.576, 4.801, 4.901], [6.916, 1.348, 2.194], [9.154, 7.674, 6.629], [9.014, 5.674, 9.545], [1.619, 9.626, 6.968], [3.492, 8.232, 4.905], [2.021, 2.588, 6.621], [3.843, 8.896, 9.251], [10.601, 4.982, 4.582], [1.428, 2.676, 1.458], [3.756, 5.679, 9.115], [4.791, 4.161, 1.201]]}}, "run_times": ["r²SCAN response to a field in our DFT code, 4 runs (99 to 102 atoms): 26 to 41 s each on one H100."]}